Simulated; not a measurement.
{"formula": "B3N3H3F3", "space_group": "R-3c", "property": "electric field gradients and quadrupole couplings", "method": {"name": "r²SCAN+rVV10", "program": "dft", "known_error": "In our tests on 74 crystals, 83 quadrupole couplings of various elements lay typically 10% from the measured ones, and within 25% four times in five, though small ones can be far off."}, "notes": ["The gradients are for atoms at rest. Vzz is the tensor's principal value of largest size. A coupling is the size of eQVzz/h, for the isotope's tabulated quadrupole moment Q (Stone, IAEA, INDC(NDS)-0833, 2021).", "Our tests had no ²H, and no ¹⁴N in a molecule. Where water or a CH₃, NH₃ or NH₄ group turns, a measured coupling is an average, and can be far smaller.", "The remaining notes are on the crystal's structure and ground state.", "In a crystal of molecules, the gap in r²SCAN+rVV10 was typically 35 to 45% narrower than by G₀W₀ in our tests."], "caution": "Some of these results are doubtful; see the notes after them.", "structure": {"cell": {"a": 11.28, "c": 6.506}, "sites": [["B", "18e", 0.1264, 0, 0.25], ["N", "18e", 0.8741, 0, 0.25], ["H", "18e", 0.7845, 0, 0.25], ["F", "18e", 0.2457, 0, 0.25]], "relaxed_in": "r²SCAN+rVV10", "starting_structure": "a calculated one from the Materials Cloud three-dimensional crystals database, as copied in the data set Massive Atomic Diversity"}, "values": {"sites": {"B": {"Vzz_1e21_V_per_m2": 2.52, "asymmetry": 0.75, "Vzz_axis": "along c", "isotope": "11B", "quadrupole_coupling_size_MHz": 2.47, "highest_NQR_line_MHz": 1.35}, "N": {"Vzz_1e21_V_per_m2": 3.62, "asymmetry": 0.95, "isotope": "14N", "quadrupole_coupling_size_MHz": 1.79, "highest_NQR_line_MHz": 1.77}, "H": {"Vzz_1e21_V_per_m2": 3.66, "asymmetry": 0.11, "isotope": "2H", "quadrupole_coupling_size_MHz": 0.253, "highest_NQR_line_MHz": 0.197}, "F": {"Vzz_1e21_V_per_m2": 14.0, "asymmetry": 0.47}}}, "ground_state": {"method": "r²SCAN+rVV10", "program": "dft", "energy_above_hull_meV_per_atom": 101, "magnetic_order": "none"}, "notes_on_the_results": {"notes": ["By Löwdin's projections, B's p orbital along the axis of Vzz holds 0.52 electrons, and the two across it 0.61 each on average. These counts move charge from anions to cations, so they compare only between sites with like neighbours, and to about 0.03 electron. In our tests an imbalance of under 0.2 electron followed the gradient poorly.", "Where the asymmetry is near 1, Vzz's sign and axis say little."]}, "run_times": {"this_property": ["r²SCAN+rVV10 single point with electric field gradients (24 atoms, 6×6×6 k-mesh): 8 s on 16 vCPUs (Intel Xeon).", "r²SCAN+rVV10 single point (24 atoms, 6×6×6 k-mesh): 8 s on 16 vCPUs (AMD EPYC).", "Together these used 4.3 vCPU-minutes."]}}